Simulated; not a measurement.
{"formula": "Sc11Co4Ga9", "space_group": "Cmmm", "property": "altermagnetism and spin splitting", "method": {"name": "r²SCAN", "program": "dft", "known_error": "Its classing of a given order agreed with a second analysis for all 137 antiferromagnets in our tests, so it is as sure as the calculated order and structure."}, "notes": ["The remaining notes are on the crystal's structure and ground state.", "r²SCAN puts the magnetic metals Cr, Fe and Co too low in energy beside many of their compounds, so one that has been made can seem unstable, most of all where that element is among its competing phases.", "r²SCAN can give a metal moments that are too large, or that the real one lacks, and can choose the wrong order."], "caution": "Some of these results are doubtful; see the notes after them.", "values": {"is_altermagnet": false, "largest_spin_moment_within_a_sphere_μB": 0.79, "best_other_order_less_best_altermagnet_meV_per_magnetic_atom": -3.1}, "structure": {"cell": {"a": 13.07, "b": 19.584, "c": 3.249}, "sites": [["Sc", "2a", 0, 0, 0], ["Sc", "4g", 0.3083, 0, 0], ["Sc", "4i", 0, 0.1634, 0], ["Sc", "4i", 0, 0.3741, 0], ["Sc", "8p", 0.2415, 0.1709, 0], ["Co", "8q", 0.1555, 0.3981, 0.5], ["Ga", "2c", 0.5, 0, 0.5], ["Ga", "8q", 0.1029, 0.2674, 0.5], ["Ga", "8q", 0.1487, 0.0701, 0.5]], "relaxed_in": "r²SCAN", "starting_structure": "a calculated one from the Alexandria database"}, "ground_state": {"method": "r²SCAN", "program": "dft", "energy_above_hull_meV_per_atom": 11, "magnetic_order": "antiferromagnetic"}, "notes_on_the_results": {"notes": ["In the calculated order, spins are parallel out to 3.99 Å, and opposed in all of the Co–Co pairs at 4.06 Å and in none at 5.15 Å. The real crystal's pattern can be another.", "It isn't an altermagnet, since an inversion takes one spin's atoms to the other's, which makes the two spins' bands the same at every k-point. Of the orders that were searched, the best altermagnet lies within 4 meV per Co of it, which is too close to rank. That compares the best order of each sort on the structure and k-points of the search's rougher runs, and so leaves out what each gains by relaxing."]}}